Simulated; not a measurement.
{"series": "Ni(dmap)2* → Ni(CH3N(CH3)CHCH(CH3)O)(dmap)* + H* (dmap is 1-dimethylamino-2-propoxide, C5H12NO) on NiSi(111)", "what_changes": "the layer that covers the face", "about": "These values are gathered from the members' own records, and the series may have further members that aren't given here. A pair of members is compared in the methods that have both. The methods disagree on it if two put it in opposite orders, each by more than any stated margin, and it's otherwise too close to tell if one is within that margin. Signs are counted likewise. A percentage is null where the mean size is within the margin. Agreement between methods doesn't show that they're right.", "quantities": [{"quantity": "the top above the free molecule, in eV", "methods_and_checks": ["Plane-wave PAW DFT. rev-vdW-DF2 made the structures and vibrations, from starts that learned potentials proposed, and r²SCAN+rVV10, optB88-vdW and RPBE are single points on those structures. optB88-vdW is close kin to rev-vdW-DF2, so their agreement shows little. RPBE has no dispersion, so it binds large fragments too weakly, to the slab and to each other. A star marks what is adsorbed. Energies are electronic, with no zero-point energy unless they say so. PET-MAD ran with D3 dispersion. A covered cell keeps its whole layer, and no barrier to getting through that is counted. Against 15 barriers of small molecules on Ru, Rh, Ir and NiAl, derived from measurements (three are those of functionals that match molecular beams, one of them RPBE), the mean absolute error was 0.41 eV (46% of the mean size) in rev-vdW-DF2, 0.50 (55%) in r²SCAN+rVV10, 0.35 (39%) in optB88-vdW and 0.16 (18%) in RPBE. On average rev-vdW-DF2 put the 7 from the gas 0.56 eV (77%) too low, the 5 splittings on the surface 0.29 eV (31%) too low and the 3 recombinations 0.28 eV (22%) too high. In rev-vdW-DF2, 29 differences between them of over 0.2 eV (0.87 on average) were 58% off, and 86% had the right sign. So rev-vdW-DF2 missed our pass mark (0.2 eV and 25%, with differences under 50% off and 85% right in sign). RPBE met it. Trends between faces are barely tested. No measured case had a halogen, a precursor or a large ligand, or was on Mo or a silicide. That check is of clean faces. Among spectators only two values were checked, water's binding among O on Ru and CO's barrier to burning among O on Rh (with 0.44 of a layer, against the measured 0.5), and the mean absolute error was 0.18 eV (20% of the mean size) in rev-vdW-DF2, 0.33 (37%) in r²SCAN+rVV10, 0.18 (21%) in optB88-vdW and 0.27 (30%) in RPBE. These are too few for a pass."], "members": [{"member": "none", "rev-vdW-DF2": -2.58, "r²SCAN+rVV10": -2.83, "optB88-vdW": -2.64, "RPBE": -0.16}, {"member": "dmap*, 2 in the cell, or 1.3 a nm² (dmap is 1-dimethylamino-2-propoxide, C5H12NO)", "note": "Its own record lists doubts.", "rev-vdW-DF2": -2.62, "r²SCAN+rVV10": -2.69, "optB88-vdW": -2.93, "RPBE": -0.29}, {"member": "H*, 4 in the cell, or 2.6 a nm²", "note": "Its own record lists doubts.", "rev-vdW-DF2": -1.88, "r²SCAN+rVV10": -2.07, "optB88-vdW": -1.98, "RPBE": 0.41}, {"member": "N(CH3)2*, 4 in the cell, or 2.6 a nm²", "note": "Its own record lists doubts. ", "rev-vdW-DF2": -0.47, "r²SCAN+rVV10": -0.65, "optB88-vdW": -0.81, "RPBE": 2.93}, {"member": "Si*, 4 in the cell, or 2.6 a nm²", "note": "Its own record lists doubts.", "rev-vdW-DF2": 0.33, "r²SCAN+rVV10": 0.23, "optB88-vdW": 0.2, "RPBE": 2.11}, {"member": "CH3*, 6 in the cell, or 3.9 a nm²", "note": "Its own record lists doubts. ", "rev-vdW-DF2": -0.52, "r²SCAN+rVV10": -0.75, "optB88-vdW": -0.7, "RPBE": 2.23}, {"member": "I*, 6 in the cell, or 3.9 a nm²", "note": "Its own record lists doubts.", "rev-vdW-DF2": -1.67, "r²SCAN+rVV10": -1.97, "optB88-vdW": -1.87, "RPBE": 1.25}, {"member": "Cl*, 8 in the cell, or 5.2 a nm²", "note": "Its own record lists doubts. ", "rev-vdW-DF2": -1.55, "r²SCAN+rVV10": -1.66, "optB88-vdW": -1.77, "RPBE": 1.74}, {"member": "Ni*, 12 in the cell, or 7.8 a nm²", "note": "Its own record lists doubts.", "rev-vdW-DF2": -1.67, "r²SCAN+rVV10": -2.18, "optB88-vdW": -1.77, "RPBE": 0.93}], "agreement": {"margin": 0.05, "all methods but RPBE": {"on_each_member's_sign": {"agree": 9, "disagree": 0}, "on_each_pair's_order": {"agree": 31, "disagree": 4, "too_close_to_tell": 1}}, "all methods": {"on_each_member's_sign": {"agree": 3, "disagree": 6}, "on_each_pair's_order": {"agree": 29, "disagree": 6, "too_close_to_tell": 1}}, "r²SCAN+rVV10 against rev-vdW-DF2": {"on_each_member's_sign": {"agree": 9, "disagree": 0}, "on_each_pair's_order": {"agree": 32, "disagree": 1, "too_close_to_tell": 3}, "mean_difference": -0.216, "mean_absolute_difference_as_percent_of_the_mean_size": 14.6, "mean_absolute_difference_in_changes_between_members_as_percent_of_their_mean_size": 12.8}, "optB88-vdW against rev-vdW-DF2": {"on_each_member's_sign": {"agree": 9, "disagree": 0}, "on_each_pair's_order": {"agree": 32, "disagree": 0, "too_close_to_tell": 4}, "mean_difference": -0.182, "mean_absolute_difference_as_percent_of_the_mean_size": 12.3, "mean_absolute_difference_in_changes_between_members_as_percent_of_their_mean_size": 9.8}, "RPBE against rev-vdW-DF2": {"on_each_member's_sign": {"agree": 3, "disagree": 6}, "on_each_pair's_order": {"agree": 31, "disagree": 2, "too_close_to_tell": 3}, "mean_difference": 2.64, "mean_absolute_difference_as_percent_of_the_mean_size": 178.9, "mean_absolute_difference_in_changes_between_members_as_percent_of_their_mean_size": 52.4}}}]}